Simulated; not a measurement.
{"title": "Selective deposition: the packing of a layer of SiMe₂(nBu)(NMe₂) [butyl(dimethylamino)dimethylsilane] on bare W(110)", "series": [{"series": "Selective deposition: a layer of SiMe₂(nBu)(NMe₂) [butyl(dimethylamino)dimethylsilane] on each surface", "what_changes": "the surface"}, {"series": "Selective deposition: a layer of each inhibitor on bare W(110)", "what_changes": "the inhibitor"}], "layer": "a layer of SiC₈H₂₀N from SiMe₂(nBu)(NMe₂), held by C–W and N–W bonds", "equation": "SiMe₂(nBu)(NMe₂) → SiC₈H₂₀N* + ½ H₂", "notation": "A star marks what is bound to the surface.", "method": {"slab": "The slab was cut from the bulk crystal, with 4 atomic layers. The lowest 2 are held at the bulk's places. Its pattern was then repeated in a wider cell. For this record DFT relaxed all but the 42 held atoms of the slab's 84 (W₈₄), in a periodic cell of 12.94 by 12.94 Å at 118° (1.48 nm²) that is 27.5 Å high.", "dft": "Plane-wave PAW DFT, with a cutoff of 510 eV (around which the plane waves fade out), a 2×2 mesh of k-points shifted from Γ by 0.5 and 0.5 of a step, Gaussian smearing of 0.2 eV and a dipole correction. Each gas is one molecule in a box, at the same cutoff. Structures were converged on r²SCAN+rVV10's own forces, nearly always to 0.04 eV/Å, and to 0.1 unless a doubt says otherwise, by our optimiser, in which a learned potential only chooses the next point. Each energy is then a single point with a search for lower electronic states, magnetic ones included. The values in optB88-vdW, rev-vdW-DF2 and RPBE are such single points on r²SCAN+rVV10's structures, and not those methods' own minima or saddles. RPBE has no dispersion term, so can put a state that dispersion binds, as it does a large adsorbed molecule, far too high.", "form": "Its form is the product of a first reaction on the clean face: scission of one of its C–H bonds. Our rule on r²SCAN+rVV10's rates picked it as the likeliest to last, of the forms that were calculated. The hydrogen that it leaves on the face is taken to go as H₂, with no barrier calculated. The fragment may well go on to lose more, which this layer leaves out.", "search": "Molecules were added one at a time, from 405 starts in all, which the potential PET-MAD (PET-MAD-S 1.6, learned from r²SCAN without spin), with D3(BJ) added, relaxed and ranked. The molecules could change their sites, and evenly spaced starts were tried too. The best were also annealed from 450 K with a second learned potential. At each listed coverage DFT took a few steps from the best few of each search, and relaxed the lowest. A lower packing may exist.", "lower_forms": "In r²SCAN+rVV10, a start from the packing of an inhibitor with other tails found the cell with 3 molecules 0.17 eV lower. DFT relaxed each such form, in which molecules or protons have moved, and perhaps some of the face's own atoms and bonds. The energies below are the lowest forms', but the structures, their other properties and the run times are the first search's. The energy of taking one molecule from the full layer, or of filling its hole, doesn't use that other inhibitor's packing."}, "known_errors": ["This method's transition states missed our check against measurements: r²SCAN+rVV10 put 18 of 19, mostly of small molecules on silicon and metals, lower against the gas than experiments do, and was off by 0.38 eV on average (76% of their mean size, or 3.7 decades in a rate at 250 °C), and rev-vdW-DF2 by 0.30 eV (59%). A second check judged r²SCAN+rVV10's mean errors by pass marks that we fixed beforehand. Its measurements are mostly of small molecules, and its desorptions mostly of weakly bound ones, near 200 K. The 55 free-energy barriers to desorption from metals were 22% off, mostly too high, which passes, but is no better than guessing one value for all (rev-vdW-DF2 was 30% off, mostly too low, and misses). Without Au and Ag r²SCAN+rVV10's error is 32%, which would miss. The 31 on bare oxides and graphite were 18% off, which passes (rev-vdW-DF2 was 29% off, and misses). The 20 prefactors of desorption were 1.5 decades off, mostly too high, which only just passes, but is no better than guessing one value for all. The 16 free-energy barriers to a first reaction on metals were 26% off, mostly too low, which misses (rev-vdW-DF2 was 26% off, mostly too low, and misses). The 14 free-energy barriers to a layer's decomposition on metals were 51% off, mostly too high, which misses, and is no better than guessing one value for all (rev-vdW-DF2 was 50% off, and misses). The worst was four times too high, in a perfect layer that left its fragments no free site, and 3 more layers gave no value. The 10 chances that a precursor reacts at a collision were 4.2 decades off, too high in 8, which misses, and is no better than guessing one value for all (rev-vdW-DF2 was 4.0 decades off, too high in 8, and misses). About half of those references are our estimates from the dose that saturates a face, whereas the calculation is for its best site. The 12 chances that H₂ or CH₄ reacts at a collision with a metal were 1.6 decades off, too high in 12, which passes (rev-vdW-DF2 was 1.0 decades off, too high in 10, and passes). The 43 full layers' densities were 27% off, which misses. On metals the outcome was right for 42 of 43 molecules that react on heating, and 18 of 27 that leave whole, which misses. Another 5 of its slowest cases hadn't ended. No rate was checked for a precursor of Mo, Ru or Hf, on a native oxide, or for any precursor on a layer.", "Of 30 random early layers that were searched again, twice as hard and from another seed, 28 (nine on conductors) were compared in r²SCAN+rVV10, as the other two had since been given another form. The full layer's count changed in 10 (36%), by one molecule in seven and by two in three, so its density is rough. At the same coverage the mean energy of adding moved by 0.05 eV on average (4% of its mean size), either way. The first molecule's moved by over 0.1 eV in five, and by 0.69 eV (32%) at most.", "Every molecule takes one form, that of the first on the clean face, and counts only if it lies about as close to the face as that. Later reactions, such as further bonds to the face or cross-links, are left out, as are the barriers to adding each molecule. The cell holds a whole number of molecules, so the density comes in steps of 0.67 per nm². A real layer has disorder and gaps that so small a cell can't show.", "Energies are electronic ones, extrapolated to no smearing, with no zero-point, thermal or entropy terms and no spin–orbit coupling. They hold for this slab and coverage, and the slab's size wasn't varied for this case.", "These are calculated steps on ideal slabs, and no forecast of whether or where a film grows, even where the methods agree. A rule that we built on such steps called 22 of 50 published cases of selective deposition rightly (44%), where always saying “no selectivity” gets 25."], "coverages": {"about": "An energy of adding is the equation's, for each molecule that was added since the row before, and is negative where that is favourable. Heights are those of each molecule's top atom above the clean face's four highest heavy atoms. The hidden share and the widest opening (a circle's diameter) are of the molecules' van der Waals spheres, seen from straight above. The spacing is the mean distance to the nearest molecule's foot. Charges are Bader's, for each molecule's largest fragment. All but the energies are r²SCAN+rVV10's.", "in_order": [{"molecules": 0, "per_nm2": 0.0, "dipole_e_Å": 0.07, "work_function_eV": 4.96}, {"molecules": 1, "per_nm2": 0.7, "energy_of_adding_eV": {"r²SCAN+rVV10": -1.93, "rev-vdW-DF2": -1.65, "optB88-vdW": -1.64, "RPBE": 0.51}, "bonds_to_the_face": {"Si–W": {"for_each_molecule": 1.0, "mean_Å": 3.17}, "C–W": {"for_each_molecule": 3.0, "mean_Å": 2.37}, "N–W": {"for_each_molecule": 1.0, "mean_Å": 2.37}}, "heights_Å": [5.4], "spacing_Å": 12.9, "hidden_share": 0.39, "widest_opening_Å": 6.4, "charge_e": -0.66, "dipole_e_Å": 1.03, "work_function_eV": 3.78}, {"molecules": 2, "per_nm2": 1.3, "bonds_to_the_face": {"C–W": {"for_each_molecule": 2.0, "mean_Å": 2.35}, "N–W": {"for_each_molecule": 1.0, "mean_Å": 2.4}}, "heights_Å": [5.5, 5.5], "spacing_Å": 5.5, "hidden_share": 0.78, "widest_opening_Å": 3.4, "charge_e": -0.66, "dipole_e_Å": 1.42, "work_function_eV": 3.3}, {"molecules": 3, "per_nm2": 2.0, "is": "the full layer", "bonds_to_the_face": {"C–W": {"for_each_molecule": 2.0, "mean_Å": 2.35}, "N–W": {"for_each_molecule": 1.0, "mean_Å": 2.41}}, "heights_Å": [7.2, 7.5, 8.6], "spacing_Å": 6.8, "hidden_share": 0.92, "widest_opening_Å": 1.4, "charge_e": -0.67, "dipole_e_Å": 1.8, "work_function_eV": 2.85}, {"molecules": 4, "per_nm2": 2.7, "is": "one more than the full layer", "bonds_to_the_face": {"C–W": {"for_each_molecule": 2.5, "mean_Å": 2.39}, "N–W": {"for_each_molecule": 0.5, "mean_Å": 2.39}}, "heights_Å": [8.2, 8.6, 8.6, 8.8], "spacing_Å": 5.5, "hidden_share": 0.99, "widest_opening_Å": 0.7, "charge_e": -0.65, "dipole_e_Å": 1.72, "work_function_eV": 2.94}]}, "full_layer": {"criterion": "By our own criterion the layer is full once further molecules would each gain over 1.5 eV less than the first, on average. That is, roughly and within bounds of our own, how much more weakly a molecule could bind and still be taken up and stay at 200 °C.", "molecules": 3, "per_nm2": 2.0, "count_by_each_method_among_the_listed_coverages": {"r²SCAN+rVV10": 3, "rev-vdW-DF2": 3, "optB88-vdW": 3, "RPBE": 3}}, "values": [{"quantity": "the energy of adding the first molecule", "eV": {"r²SCAN+rVV10": -1.93, "rev-vdW-DF2": -1.65, "optB88-vdW": -1.64, "RPBE": 0.51}, "agreement": "The slab's 3 methods with dispersion agree on the sign, and span 0.29 eV, or 15% of r²SCAN+rVV10's value. RPBE, without dispersion, has the opposite sign to r²SCAN+rVV10."}, {"quantity": "the mean energy of adding a molecule, up to the full layer", "eV": {"r²SCAN+rVV10": -1.53, "rev-vdW-DF2": -1.3, "optB88-vdW": -1.37, "RPBE": 0.94}, "agreement": "The slab's 3 methods with dispersion agree on the sign, and span 0.23 eV, or 15% of r²SCAN+rVV10's value. RPBE, without dispersion, has the opposite sign to r²SCAN+rVV10."}], "notes": ["On a 3×3 mesh of k-points, r²SCAN+rVV10 moves the first molecule's energy by -0.09 eV (5%).", "On a 3×3 mesh of k-points, r²SCAN+rVV10 moves the full layer's mean energy by -0.03 eV (2%)."], "structure": {"about": "The full layer as r²SCAN+rVV10 relaxed it, in Å, without the hydrogens on carbon. The vacuum lies along +z.", "cell_in_the_plane": [[12.94, 0.0], [-5.99, 11.47]], "molecules": ["Si 11.54 0.87 15.75; C 11.99 1.55 17.45; C 12.95 1.28 14.61; C 12.56 -2.73 19.11; C 11.60 -1.87 18.29; C 12.00 -1.75 16.82; C 10.99 -0.90 16.02; C 8.84 1.34 15.68; N 10.13 1.84 15.13; C 10.24 3.25 15.57", "Si -2.39 9.02 15.65; C -2.99 8.32 17.29; C -3.77 8.59 14.43; C -3.10 11.70 18.90; C -2.90 12.53 17.64; C -3.01 11.71 16.35; C -1.84 10.75 16.11; C 0.27 8.57 15.87; N -0.93 8.05 15.16; C -1.06 6.64 15.61", "Si 3.50 5.75 15.73; C 2.15 4.47 15.99; C 3.30 7.22 14.60; C 1.58 8.12 20.15; C 2.74 7.30 19.61; C 2.65 7.09 18.10; C 3.85 6.35 17.49; C 6.22 5.58 15.61; N 5.00 4.89 15.14; C 5.06 3.52 15.70"], "atoms_of_the_face_that_they_are_bonded_to": "W 2.18 6.54 12.72; W -0.59 8.20 12.77; W 4.85 4.87 12.75; W 4.65 7.69 12.65; W 10.18 1.65 12.73; W -3.14 7.09 12.61; W -0.03 0.04 12.71; W -0.15 2.74 12.65; W -3.27 9.84 12.66"}, "run_times": ["search for a layer's packing with the learned potential PET-MAD and D3(BJ), 5 runs (114 to 234 atoms): 238 to 1,232 s each on 32 vCPUs (Intel Xeon).", "r²SCAN+rVV10 relaxation, with the learned potential PET-MAD choosing the steps, 3 runs (84 to 144 atoms): 109 to 884 s each on 16 vCPUs (AMD EPYC, Intel Xeon).", "r²SCAN+rVV10 single point, with a search for lower electronic states, 8 runs (84 to 234 atoms): 841 to 2,685 s each on 16 vCPUs (AMD EPYC, Intel Xeon).", "anneals by molecular dynamics, and relaxations with a learned potential, and not DFT, 5 runs (114 to 234 atoms): 139 to 198 s each on one shared H100.", "r²SCAN+rVV10 start of a relaxation, with the learned potential PET-MAD choosing the steps, 25 runs (114 to 234 atoms): 106 to 850 s each on 16 vCPUs (AMD EPYC, Intel Xeon).", "r²SCAN+rVV10 relaxation of a molecule in the DFT code, with the learned potential PET-MAD choosing the steps (31 atoms): 31 s on 16 vCPUs (AMD EPYC).", "r²SCAN+rVV10 single point of a molecule in the DFT code, with a search for lower electronic states (31 atoms): 28 s on 16 vCPUs (AMD EPYC).", "r²SCAN+rVV10 relaxation of a molecule in the DFT code, with the learned potential PET-MAD choosing the steps (2 atoms): 13 s on 8 vCPUs (AMD EPYC).", "r²SCAN+rVV10 single point of a molecule in the DFT code, with a search for lower electronic states (2 atoms): 14 s on 8 vCPUs (AMD EPYC).", "search for a layer's weakest molecule with the learned potential PET-MAD and D3(BJ) (174 atoms): 184 s on 16 vCPUs (AMD EPYC).", "rev-vdW-DF2 single point, with a search for lower electronic states, 6 runs (84 to 204 atoms): 321 to 2,331 s each on 16 vCPUs (AMD EPYC, Intel Xeon).", "optB88-vdW single point, with a search for lower electronic states, 6 runs (84 to 204 atoms): 398 to 790 s each on 16 vCPUs (AMD EPYC, Intel Xeon).", "RPBE single point, with a search for lower electronic states, 6 runs (84 to 204 atoms): 339 to 708 s each on 16 vCPUs (AMD EPYC, Intel Xeon).", "rev-vdW-DF2 single point of a molecule in the DFT code, with a search for lower electronic states (31 atoms): 19 s on 16 vCPUs (AMD EPYC).", "optB88-vdW single point of a molecule in the DFT code, with a search for lower electronic states (31 atoms): 33 s on 16 vCPUs (AMD EPYC).", "RPBE single point of a molecule in the DFT code, with a search for lower electronic states (31 atoms): 12 s on 16 vCPUs (AMD EPYC).", "rev-vdW-DF2 single point of a molecule in the DFT code, with a search for lower electronic states (2 atoms): 14 s on 8 vCPUs (AMD EPYC).", "optB88-vdW single point of a molecule in the DFT code, with a search for lower electronic states (2 atoms): 14 s on 8 vCPUs (AMD EPYC).", "RPBE single point of a molecule in the DFT code, with a search for lower electronic states (2 atoms): 7 s on 8 vCPUs (AMD EPYC).", "r²SCAN+rVV10 single point, with a search for lower electronic states, 3 runs (84 to 174 atoms): 567 to 1,091 s each on 32 vCPUs (AMD EPYC, Intel Xeon)."]}